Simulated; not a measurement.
{"formula": "CaBi2Cu2O4Te2", "space_group": "I4/mmm", "property": "plasma frequency and Fermi velocity", "method": {"name": "r²SCAN+rVV10", "program": "The DFT code and BoltzTraP2 26.3.1", "known_error": "In our tests on 28 metals, its plasma frequencies missed the measured ones by 13% in the median and were mostly too high, most of all in the magnets Fe and FeSn, at 1.7 and 2.6 times the measured."}, "notes": ["BoltzTraP2 interpolated the bands from 119 irreducible k-points. The sums over the Fermi surface are at 300 K, without spin–orbit coupling. The plasma frequency is Drude's, unscreened. All electrons are taken to have one mean free path λ, which isn't calculated. Correlations that make electrons heavier are left out."], "values": {"plasma_frequency_eV": 2.83, "rms_fermi_velocity_1e5_m_per_s": 4.5, "resistivity_times_mean_free_path_1e-16_ohm_m2": 30.5, "lowest_plasma_frequency_eV": 1.15, "highest_plasma_frequency_eV": 3.37, "resistivity_times_mean_free_path_along_best_axis_1e-16_ohm_m2": 22.4, "resistivity_times_mean_free_path_along_worst_axis_1e-16_ohm_m2": 111}, "structure": {"cell": {"a": 3.865, "c": 27.731}, "sites": [["Ca", "2a", 0, 0, 0], ["Bi", "4e", 0, 0, 0.4117], ["Cu", "4d", 0, 0.5, 0.25], ["O", "8g", 0, 0.5, 0.0528], ["Te", "4e", 0, 0, 0.1879]], "relaxed_in": "r²SCAN+rVV10", "starting_structure": "a calculated one from the Alexandria database"}, "ground_state": {"method": "r²SCAN+rVV10", "program": "dft", "energy_above_hull_meV_per_atom": 62, "magnetic_order": "none"}, "notes_on_the_results": {"notes": ["The plasma frequency is 3.37 eV in the ab plane and 1.15 along c, with a root mean square of 2.83. On their own k-mesh, these sums have 0.28 states per eV and atom at the Fermi level.", "The resistivity times λ is 22.4 × 10⁻¹⁶ Ω m² in the ab plane and 111 along c, with a harmonic mean of 30.5."]}, "run_times": {"this_property": ["r²SCAN+rVV10 single point with band energies, 3 runs (11 atoms, 200 k-points): from 7 s (bands at 51 k-points) to 23 s (bands at 320 k-points) on 16 vCPUs (AMD EPYC), summing to 44 s.", "BoltzTraP2, band interpolation and Boltzmann transport, 2 runs (11 atoms, 4 bands): 3 s (119 irreducible k-points) and 4 s (51 irreducible k-points) on 4 vCPUs (AMD EPYC).", "Together these used 12 vCPU-minutes."]}}